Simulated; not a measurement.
{"formula": "NaLuRuH6", "space_group": "F-43m", "property": "relaxed structure and formation energy", "method": {"name": "r²SCAN", "program": "dft", "known_error": "On compounds other than oxides and halides in our tests, it missed measured formation enthalpies by 0.06 eV per atom and volumes by 1.6% on average. Its competing phases and elements may have used any of our builds. Put on one zero, their energies agreed within 0.13 meV per atom in nine of ten, but about one magnetic run in fifty ended in another state."}, "notes": ["A learned potential took the relaxation's first steps, and DFT finished it. No distortion of lower symmetry was looked for, except any that an order of spins or orbitals brings, so the crystal may be unstable against one.", "The hull is built from a list of measured and predicted phases of these elements, in the same method. Most of those were relaxed by a learned potential and then loosely by DFT, which in a few left the potential's cell as it was.", "In our tests the cohesive energies of 22 transition metals missed by 0.4 eV per atom on average, and a compound carries its elements' errors in proportion.", "The formation energy leaves out zero-point energy, which matters with so much hydrogen.", "The formation energy is relative to bcc Na, hcp Lu (ferromagnetic in r²SCAN, unlike the real metal; the moments lower that metal by about 25 meV per Lu atom), hcp Ru and H₂ molecules.", "Our list of phases has no other structure of this formula, so none was compared.", "The gap in r²SCAN is typically 20 to 30% too narrow, by our tests."], "structure": {"cell": {"a": 6.884}, "sites": [["Na", "4a", 0, 0, 0], ["Lu", "4b", 0.5, 0.5, 0.5], ["Ru", "4c", 0.25, 0.25, 0.25], ["H", "24g", 0.0042, 0.25, 0.25]], "relaxed_in": "r²SCAN", "before_relaxation": {"source": "a calculated one, made by putting other elements into a structure from the Materials Project or the Crystallography Open Database and relaxing it with the learned potential PET-OMat", "space_group": "F-43m", "cell": {"a": 6.917}, "sites": [["Na", "4a", 0, 0, 0], ["Lu", "4b", 0.5, 0.5, 0.5], ["Ru", "4c", 0.25, 0.25, 0.25], ["H", "24g", 0.0038, 0.25, 0.25]]}}, "values": {"formation_energy_eV_per_atom": -0.567, "energy_above_hull_meV_per_atom": 0, "cohesive_energy_eV_per_atom": 3.42, "band_gap_eV": 3.01, "gap_is_direct": false, "least_direct_gap_eV": 3.04, "density_g_per_cm3": 6.21, "volume_Å3_per_atom": 9.06, "magnetic_order": "none", "dimensions_of_bonding": 3, "is_polar": false, "nearest_neighbours_Å": {"Ru–H": 1.69, "Lu–H": 2.43, "Na–H": 2.43}, "neighbours": {"Na": "12 H at 2.43 Å [NaH₁₂ cuboctahedron]", "Lu": "12 H at 2.43 Å and 4 Ru at 2.98 Å [LuH₁₂ cuboctahedron]", "Ru": "6 H at 1.69 Å, 4 Na at 2.98 Å and 4 Lu at 2.98 Å [RuH₆ octahedron]", "H": "1 Ru at 1.69 Å, 2 Na at 2.43 Å and 2 Lu at 2.43 Å"}, "shortest_distances_of_other_pairs_Å": {"Na–Lu": 3.44}, "lowest_mixture_of_other_formulas": [{"formula": "LuRuH4", "space_group": "Ama2", "share_of_atoms": 0.444, "formation_energy_eV_per_atom": -0.513, "structure_is_by_analogy": true}, {"formula": "Na3RuH7", "space_group": "P4_2/mnm", "share_of_atoms": 0.407, "formation_energy_eV_per_atom": -0.336, "structure_is_from": "the Materials Project"}, {"formula": "LuH3", "space_group": "P-3c1", "share_of_atoms": 0.148, "formation_energy_eV_per_atom": -0.685, "structure_is_from": "the Materials Project"}], "energy_above_that_mixture_meV_per_atom": -101}, "notes_on_the_results": {"notes": ["Through its 12 H, Na shares faces with 6 Lu and 4 Ru, and corners with 12 Na. Through its 12 H, Lu shares faces with 6 Na and 4 Ru, and corners with 12 Lu. Through its 6 H, Ru shares faces with 4 Na and 4 Lu.", "The relaxed crystal is itself among the listed phases, one from our own calculations.", "No moments survive from a start with parallel spins.", "The band gap is indirect, from W to X. The least direct gap lies at X."]}, "run_times": {"relaxation_and_ground_state": ["r²SCAN single point, 2 runs (9 atoms): 5 s (8×8×8 k-mesh) and 6 s (5×5×5 k-mesh, spin-polarised) on 4 vCPUs.", "r²SCAN relaxation (9 atoms, 5×5×5 k-mesh, 5 steps): 7 s on 4 vCPUs (AMD EPYC).", "r²SCAN single point with band energies, 3 runs (9 atoms, 5×5×5 k-mesh): from 5 s (bands at 11 k-points) to 6 s (bands at 23 k-points) on 4 vCPUs, summing to 17 s.", "Together these used 2.3 vCPU-minutes."]}}